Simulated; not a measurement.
{"material": "amorphous SiO₂/largely crystalline HfO₂ with an oxide layer of Ba, at 10.9×10¹⁴ cations/cm²", "family": "thinner and thicker dipole layers between amorphous silica and largely crystalline hafnia", "design": {"dopant": "Ba", "codopant": null, "share": 50, "cations": 12}, "added_cations_1e14_per_cm2": {"Ba": 10.88}, "method": "Learned potentials made this structure. NEP89 quenched the two films, and PET-MAD relaxed them, and then, with every mass set to 25 u, melted the middle of the stack at 5000 K, held it at 3200 K for 4.5 ps, cooled it to 1400 K in 9 ps and then to 100 K, and relaxed it. r²SCAN at 500 eV (PAW, Γ point, dipole correction) then relaxed it for up to 12 steps, towards 0.12 eV/Å. Atoms tagged 0 stayed where the potentials put them, and those tagged 2 moved as one body. The undoped stacks' and crystalline oxides' values were calculated beforehand in the DFT code, with the same PAW files. A threshold shift is the vacuum step of a blank, which is the same stack with a layer of HfO₂, less this stack's. The blank's layer has as many cations as this one. What HSE06 adds to the blank is taken from a blank with eight. No cell was tested for whether bonds still join the silica to the hafnia.", "check_against_measurements": "At this dose the method failed its check. With La, Al and Y, mean shifts from the blank were 0.37 V off, where predicting no shift gives 0.29, though the three came out in the measured order. From the stack with no layer, which wasn't the check's zero, they were 0.20 V off. The measured values were interpolated or scaled from other doses, and the other elements and quantities are unchecked at this one. No measured shift was compared for Ba.", "limits": "There is no silicon channel, gate metal or fixed charge, and the layer was put at the interface by hand. The potentials have no explicit long-range electrostatics. PET-MAD's energies favour large dipoles more than r²SCAN's do, so it probably exaggerates differences between layers. The slab's free faces can set its gap. The melt's height is fixed by an assumed volume for each oxide, which the added thickness mostly repeats.", "note": "This is one small glass. Its step scatters from glass to glass by 0.6 to 1.2 V, depending on the layer, so only the mean of many is a prediction. A state's shares are as the DFT code divides it among the atoms, and another division would give other shares.", "zero_of_the_shifts": "The blank only adds HfO₂ to HfO₂, which should shift nothing, yet its vacuum step lies 0.41 ± 0.05 V from that of the stack with no layer, for an unknown cause. So the zero of these shifts is unsure by about that much, and those from the blank were mostly more negative than the measured ones.", "threshold_shift_of_all_cells_V": {"mean": -1.905, "standard_error": 0.092, "cells": 128, "mean_from_the_stack_with_no_layer": -1.495}, "r2SCAN": {"vacuum_step_hafnia_less_silica_eV": 2.046, "slab_gap_eV": 2.287, "highest_filled_state_shares": {"Si": 0.0, "O": 0.95, "Hf": 0.05, "Ba": 0.0}, "lowest_empty_state_shares": {"Si": 0.17, "O": 0.71, "Hf": 0.0, "Ba": 0.11}, "threshold_shift_V": -3.981, "largest_force_left_eV_per_angstrom": 0.109, "dopants": {"Ba": {"effective_coordination_number": 5.06, "oxygen_bond_angstrom": 2.678, "share_of_its_oxygens_on_Si": 0.6, "share_of_its_oxygens_on_Hf": 0.45}}, "Si_O_Si_bridges": 40, "oxygens_on_one_Si": 16, "O_O_bonds": 0}, "structure_from_the_learned_potentials": {"cell_angstrom": [10.5, 10.5, 31.0], "elements": "Si O Si Si Si O O Si O O Si O O O O O Si O Si O O O O Si O Si Si O O O O Si O O O Si Si Si O O O Si Si Si Si O Si O O O O O O Si O O Si O O O O O O O O O Si O O Si O O Hf Hf O O O O Hf O Hf O O O O O O O Hf O O O O Hf Hf O O O Hf Hf O O Hf Hf O O O Hf O O O O O O O Hf Hf O Hf O O O O O O O O Hf O Hf O Hf Hf O O Hf O Hf O Hf O Hf Hf O O Ba Ba Ba O Ba O O Ba Ba Ba Ba O O O Ba O Ba O O O Ba O Ba", "tags": "000101000001100001110101011000110100001110110110101011000011010011101011212221211122111211212222122122212211221122212211112211121211211221221111111111111111111111111111", "positions_angstrom": [[4.517, 4.554, 6.027], [3.075, 4.313, 6.721], [4.161, 9.939, 6.045], [7.477, 0.978, 14.987], [8.043, 7.101, 6.11], [4.312, 0.636, 10.068], [4.951, 3.144, 5.371], [3.866, 0.668, 8.525], [1.1, 3.578, 8.388], [8.564, 9.489, 8.476], [5.426, 1.963, 6.388], [9.349, 8.135, 11.594], [1.245, 8.376, 12.947], [9.339, 2.092, 8.116], [1.422, 2.11, 6.28], [8.844, 5.83, 5.514], [1.598, 0.598, 6.861], [8.552, 2.144, 15.074], [3.452, 0.791, 11.487], [9.541, 7.922, 14.202], [9.036, 8.365, 6.172], [7.881, 3.497, 12.1], [6.899, 2.22, 6.954], [7.931, 9.64, 17.09], [2.257, 0.732, 8.339], [8.061, 8.57, 14.382], [10.292, 7.618, 12.775], [7.51, 6.721, 7.608], [4.508, 1.939, 7.742], [8.569, 0.456, 6.219], [1.606, 2.851, 16.024], [3.397, 3.721, 11.314], [5.689, 4.797, 7.134], [6.122, 1.448, 14.24], [2.621, 10.382, 5.825], [6.006, 6.187, 7.907], [9.541, 4.578, 6.229], [8.461, 1.982, 6.734], [2.001, 4.56, 14.078], [5.764, 6.141, 9.466], [2.724, 2.218, 11.554], [9.264, 9.726, 7.009], [1.053, 4.722, 12.794], [2.767, 3.535, 15.157], [1.624, 3.633, 6.834], [4.498, 0.532, 12.66], [2.416, 8.513, 11.765], [5.227, 0.574, 5.573], [8.163, 10.208, 14.158], [0.638, 4.596, 5.97], [0.029, 3.463, 12.795], [5.017, 7.252, 7.186], [1.791, 7.989, 10.384], [4.544, 0.986, 14.246], [9.304, 4.631, 7.863], [4.519, 5.859, 5.036], [5.155, 7.275, 5.559], [0.322, 10.137, 7.053], [7.05, 0.388, 16.461], [4.706, 3.96, 12.2], [6.736, 7.377, 5.175], [7.729, 8.405, 15.971], [4.384, 8.617, 5.138], [4.37, 9.854, 7.684], [2.086, 4.739, 11.522], [9.724, 3.558, 10.289], [9.324, 2.896, 11.796], [8.979, 3.137, 5.712], [3.788, 3.884, 9.773], [10.008, 3.449, 8.748], [2.292, 10.192, 11.57], [7.145, 9.064, 18.349], [3.683, 2.963, 24.443], [1.917, 6.662, 21.73], [8.926, 1.552, 23.958], [3.685, 1.591, 25.918], [1.936, 4.081, 24.141], [5.38, 10.449, 20.178], [0.184, 2.967, 24.439], [10.458, 5.529, 21.655], [5.428, 1.266, 21.868], [1.968, 5.186, 20.232], [5.432, 1.553, 23.957], [3.681, 6.851, 25.889], [8.874, 2.937, 20.424], [0.231, 7.947, 22.291], [5.416, 7.941, 20.323], [1.938, 9.338, 24.129], [3.637, 3.981, 20.619], [5.334, 5.165, 20.262], [7.184, 4.412, 25.962], [7.394, 5.526, 21.674], [3.68, 4.409, 25.964], [0.187, 8.221, 24.41], [5.432, 5.559, 25.527], [8.932, 4.078, 24.147], [7.088, 2.708, 22.307], [3.69, 9.647, 25.948], [8.936, 0.297, 25.535], [7.152, 9.313, 20.467], [5.432, 4.079, 24.152], [0.186, 4.411, 25.956], [7.186, 8.218, 24.414], [6.983, 3.889, 20.588], [0.183, 6.851, 25.881], [5.429, 6.806, 23.935], [1.88, 2.675, 20.304], [8.983, 6.898, 21.865], [5.441, 9.336, 24.132], [1.936, 6.811, 23.931], [7.163, 0.17, 22.078], [10.214, 4.448, 18.647], [7.181, 1.593, 25.919], [0.188, 9.649, 25.948], [0.186, 1.592, 25.909], [0.262, 3.923, 20.527], [3.688, 8.219, 24.411], [7.181, 6.851, 25.89], [5.394, 4.426, 17.509], [3.688, 7.947, 22.326], [3.691, 2.696, 22.264], [8.548, 0.285, 20.014], [8.928, 6.808, 23.932], [7.19, 9.648, 25.953], [0.196, 0.295, 21.68], [7.182, 4.273, 18.593], [0.19, 2.741, 22.311], [1.935, 5.559, 25.52], [8.704, 7.836, 20.135], [7.181, 2.965, 24.444], [3.734, 3.844, 18.526], [3.75, 9.209, 20.722], [8.933, 5.559, 25.522], [3.653, 5.484, 22.057], [7.17, 8.018, 22.275], [5.439, 0.297, 25.536], [1.94, 1.555, 23.956], [5.441, 6.576, 21.778], [8.936, 9.336, 24.13], [1.939, 0.297, 25.534], [2.507, 0.119, 19.945], [1.949, 1.262, 21.762], [8.935, 1.322, 21.766], [6.036, 5.967, 16.449], [4.18, 10.324, 15.261], [1.82, 5.243, 17.687], [8.141, 6.511, 17.926], [0.292, 1.099, 14.283], [3.782, 4.573, 15.865], [6.387, 4.101, 14.206], [3.606, 2.321, 14.394], [5.916, 2.853, 16.608], [6.289, 3.55, 10.097], [0.249, 9.459, 19.489], [4.39, 1.154, 17.99], [2.849, 6.149, 9.234], [3.697, 0.128, 22.203], [5.393, 2.588, 20.292], [3.862, 8.012, 12.193], [10.414, 10.052, 10.149], [9.458, 10.095, 17.171], [4.674, 7.74, 14.771], [0.13, 6.03, 12.735], [6.907, 7.907, 13.497], [2.262, 7.865, 20.162], [8.822, 2.352, 17.805], [9.561, 1.323, 11.804], [6.822, 8.191, 10.936]]}, "structure_after_r2SCAN": {"cell_angstrom": [10.5, 10.5, 31.0], "elements": "Si O Si Si Si O O Si O O Si O O O O O Si O Si O O O O Si O Si Si O O O O Si O O O Si Si Si O O O Si Si Si Si O Si O O O O O O Si O O Si O O O O O O O O O Si O O Si O O Hf Hf O O O O Hf O Hf O O O O O O O Hf O O O O Hf Hf O O O Hf Hf O O Hf Hf O O O Hf O O O O O O O Hf Hf O Hf O O O O O O O O Hf O Hf O Hf Hf O O Hf O Hf O Hf O Hf Hf O O Ba Ba Ba O Ba O O Ba Ba Ba Ba O O O Ba O Ba O O O Ba O Ba", "tags": "000101000001100001110101011000110100001110110110101011000011010011101011212221211122111211212222122122212211221122212211112211121211211221221111111111111111111111111111", "positions_angstrom": [[4.517, 4.554, 6.027], [3.075, 4.313, 6.721], [4.161, 9.939, 6.045], [7.512, 0.804, 15.041], [8.043, 7.101, 6.11], [4.304, 0.585, 10.064], [4.951, 3.144, 5.371], [3.866, 0.668, 8.525], [1.1, 3.578, 8.388], [8.564, 9.489, 8.476], [5.426, 1.963, 6.388], [9.279, 7.948, 11.684], [1.21, 8.297, 12.936], [9.339, 2.092, 8.116], [1.422, 2.11, 6.28], [8.844, 5.83, 5.514], [1.598, 0.598, 6.861], [8.561, 1.993, 15.162], [3.476, 0.714, 11.512], [9.555, 7.742, 14.294], [9.036, 8.365, 6.172], [7.911, 3.458, 12.158], [6.899, 2.22, 6.954], [7.822, 9.495, 17.202], [2.257, 0.732, 8.339], [8.084, 8.407, 14.504], [10.276, 7.476, 12.842], [7.51, 6.721, 7.608], [4.508, 1.939, 7.742], [8.569, 0.456, 6.219], [1.807, 2.587, 16.11], [3.442, 3.641, 11.355], [5.689, 4.797, 7.134], [6.182, 1.285, 14.257], [2.621, 10.382, 5.825], [6.006, 6.187, 7.907], [9.541, 4.578, 6.229], [8.461, 1.982, 6.734], [1.973, 4.335, 14.156], [5.749, 6.124, 9.464], [2.773, 2.149, 11.611], [9.264, 9.726, 7.009], [1.087, 4.58, 12.849], [2.86, 3.406, 15.223], [1.624, 3.633, 6.834], [4.546, 0.454, 12.655], [2.397, 8.44, 11.773], [5.227, 0.574, 5.573], [8.216, 10.034, 14.225], [0.638, 4.596, 5.97], [0.069, 3.321, 12.766], [5.017, 7.252, 7.186], [1.75, 7.934, 10.388], [4.591, 0.878, 14.266], [9.304, 4.631, 7.863], [4.519, 5.859, 5.036], [5.155, 7.275, 5.559], [0.322, 10.137, 7.053], [6.994, 0.218, 16.465], [4.766, 3.938, 12.198], [6.736, 7.377, 5.175], [7.704, 8.241, 16.076], [4.384, 8.617, 5.138], [4.37, 9.854, 7.684], [2.142, 4.661, 11.594], [9.7, 3.527, 10.285], [9.324, 2.815, 11.8], [8.979, 3.137, 5.712], [3.806, 3.785, 9.801], [10.008, 3.449, 8.748], [2.313, 10.118, 11.582], [6.955, 8.974, 18.421], [3.415, 2.966, 24.57], [1.645, 6.654, 21.845], [8.658, 1.555, 24.085], [3.417, 1.594, 26.044], [1.668, 4.084, 24.268], [5.106, 10.448, 20.275], [-0.084, 2.97, 24.565], [10.151, 5.535, 21.639], [5.161, 1.254, 22.003], [1.716, 5.164, 20.322], [5.164, 1.556, 24.084], [3.413, 6.854, 26.015], [8.611, 2.948, 20.576], [-0.027, 7.932, 22.389], [5.147, 7.935, 20.434], [1.67, 9.341, 24.256], [3.396, 4.006, 20.768], [5.095, 5.164, 20.436], [6.916, 4.415, 26.089], [7.13, 5.526, 21.856], [3.412, 4.412, 26.09], [-0.081, 8.224, 24.536], [5.164, 5.562, 25.654], [8.664, 4.081, 24.273], [6.821, 2.691, 22.44], [3.422, 9.65, 26.074], [8.668, 0.3, 25.662], [6.871, 9.298, 20.572], [5.164, 4.082, 24.278], [-0.082, 4.414, 26.083], [6.918, 8.221, 24.54], [6.724, 3.898, 20.791], [-0.085, 6.854, 26.008], [5.161, 6.809, 24.062], [1.681, 2.651, 20.374], [8.711, 6.895, 22.013], [5.173, 9.339, 24.259], [1.668, 6.814, 24.058], [6.897, 0.158, 22.178], [10.033, 4.29, 18.664], [6.913, 1.596, 26.046], [-0.08, 9.652, 26.074], [-0.082, 1.595, 26.035], [0.029, 3.88, 20.606], [3.42, 8.222, 24.538], [6.913, 6.854, 26.017], [5.298, 4.378, 17.633], [3.42, 7.943, 22.44], [3.42, 2.701, 22.384], [8.27, 0.298, 20.113], [8.66, 6.81, 24.059], [6.922, 9.651, 26.08], [-0.071, 0.317, 21.81], [6.982, 4.286, 18.783], [-0.025, 2.758, 22.402], [1.667, 5.562, 25.647], [8.423, 7.815, 20.265], [6.913, 2.968, 24.571], [3.573, 3.895, 18.611], [3.49, 9.2, 20.844], [8.665, 5.562, 25.649], [3.374, 5.483, 22.186], [6.89, 8.028, 22.38], [5.171, 0.3, 25.663], [1.672, 1.558, 24.083], [5.178, 6.597, 21.925], [8.668, 9.339, 24.257], [1.671, 0.3, 25.66], [2.242, 0.104, 20.053], [1.692, 1.279, 21.907], [8.663, 1.319, 21.901], [6.046, 5.842, 16.509], [4.115, 10.21, 15.212], [1.626, 5.127, 17.751], [8.124, 6.394, 18.137], [0.315, 1.049, 14.5], [3.768, 4.541, 15.913], [6.378, 3.95, 14.37], [3.788, 2.302, 14.399], [5.831, 2.774, 16.782], [6.349, 3.552, 10.185], [-0.016, 9.395, 19.724], [3.829, 1.28, 18.274], [2.949, 6.107, 9.359], [3.427, 0.126, 22.319], [5.132, 2.592, 20.423], [3.86, 7.906, 12.113], [10.319, 9.872, 10.263], [9.353, 9.936, 17.309], [4.772, 7.608, 15.112], [0.187, 5.903, 12.829], [6.9, 7.75, 13.639], [2.03, 7.834, 20.268], [8.381, 2.187, 18.06], [9.486, 1.238, 11.745], [6.587, 8.144, 11.219]]}, "run_times": ["melt and quench of 2 cells with the learned potential PET-MAD, 64 runs (168 atoms): 2,013 to 5,289 s each on 4 vCPUs (AMD EPYC, Intel Xeon).", "r²SCAN relaxation, 127 runs (168 atoms): 137 to 1,746 s each on 16 vCPUs (AMD EPYC, Intel Xeon).", "HSE06 single point, 4 runs (168 atoms): 495 to 1,125 s each on 16 vCPUs (AMD EPYC, Intel Xeon).", "r²SCAN relaxation (168 atoms): 643 s on 16 vCPUs (AMD EPYC)."]}